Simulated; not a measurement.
{"formula": "Rb2KYF6", "space_group": "Fm-3m", "property": "band gap", "method": {"name": "HSE06, without phonons or spin–orbit coupling, but for the values that name the coupling", "program": "dft"}, "caution": "The crystal's structure or ground state is in some doubt; see the notes after the results.", "values": {"band_gap_eV": 8.24, "gap_type": "direct", "valence_top_at": "Γ", "conduction_bottom_at": "Γ", "least_direct_gap_eV": 8.24, "band_gap_with_spin_orbit_eV": 8.23}, "structure": {"cell": {"a": 9.317}, "sites": [["Rb", "8c", 0.25, 0.25, 0.25], ["K", "4a", 0, 0, 0], ["Y", "4b", 0.5, 0.5, 0.5], ["F", "24e", 0.2685, 0, 0]], "relaxed_in": "r²SCAN", "starting_structure": "a calculated one from the Materials Cloud three-dimensional crystals database, as copied in the data set Massive Atomic Diversity"}, "ground_state": {"method": "r²SCAN", "program": "dft", "energy_above_hull_meV_per_atom": 37, "band_gap_eV": 7.02, "magnetic_order": "none"}, "notes_on_the_results": {"notes": ["The gap with spin–orbit coupling is HSE06's, less the 0.01 eV that the coupling takes from the gap in r²SCAN on this structure.", "The remaining notes are on the crystal's structure and ground state.", "Another structure of this formula, one from the Materials Project in space group P2_1/c, lies 31 meV per atom below the crystal."], "on_the_method": {"known_error": "In our tests on 19 halides to which it gave over 6 eV, HSE06 was 2 eV narrower than the measured gap on average."}}, "run_times": {"this_property": ["HSE06 single point with band energies (10 atoms, 3×3×3 k-mesh, bands at 3 k-points): 9 s on 16 vCPUs (AMD EPYC).", "r²SCAN+SOC single point with band energies (10 atoms, 4×4×4 k-mesh, with a search for the band edges over many further k-points): 5 s on 16 vCPUs (AMD EPYC).", "Together these used 3.7 vCPU-minutes.", "Of these, the runs added for a study of the band edges with spin–orbit coupling (methods run: r²SCAN+SOC) used 80 vCPU-seconds.", "A calculation may also rest on runs that weren't added for it."]}}